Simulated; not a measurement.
{"formula": "Mn6NiPt", "space_group": "P4/mmm", "property": "electric field gradients and quadrupole couplings", "method": {"name": "r²SCAN", "program": "our DFT code", "known_error": "These runs use our DFT code's usual PAW data, as the ground state did."}, "notes": ["The gradients are for atoms at rest. Vzz is the tensor's principal value of largest size. A coupling is the size of eQVzz/h, for the isotope's tabulated quadrupole moment Q (Stone, IAEA, INDC(NDS)-0833, 2021). A site's number counts its element's sites in the structure's order.", "Spin–orbit coupling is left out, which can move the gradients at and beside Pt. In our tests it moved some heavy elements' by next to nothing, and Bi's in Bi₂Se₃ by over half.", "We haven't compared a gradient at Pt with measurement, so the known error doesn't cover it.", "The remaining notes are on the crystal's structure and ground state.", "r²SCAN can give a metal moments that are too large, or that the real one lacks, and can choose the wrong order.", "r²SCAN's large moments on Mn made several metals' volumes over 5% too large in our tests."], "caution": "Some of these results are doubtful; see the notes after them.", "structure": {"cell": {"a": 3.754, "c": 7.824}, "sites": [["Mn", "1a", 0, 0, 0], ["Mn", "1b", 0, 0, 0.5], ["Mn", "4i", 0, 0.5, 0.243], ["Ni", "1c", 0.5, 0.5, 0], ["Pt", "1d", 0.5, 0.5, 0.5]], "relaxed_in": "r²SCAN", "starting_structure": "a calculated one from the Alexandria database"}, "values": {"sites": {"Mn1": {"Vzz_1e21_V_per_m2": 0.11, "asymmetry": 0.0, "isotope": "55Mn", "quadrupole_coupling_size_MHz": 0.85, "highest_NQR_line_MHz": 0.255}, "Mn2": {"Vzz_1e21_V_per_m2": 2.22, "asymmetry": 0.0, "isotope": "55Mn", "quadrupole_coupling_size_MHz": 17.8, "highest_NQR_line_MHz": 5.33}, "Mn3": {"Vzz_1e21_V_per_m2": 1.75, "asymmetry": 0.8, "isotope": "55Mn", "quadrupole_coupling_size_MHz": 14.0, "highest_NQR_line_MHz": 3.81}, "Ni": {"Vzz_1e21_V_per_m2": 0.02}, "Pt": {"Vzz_1e21_V_per_m2": -0.4, "asymmetry": 0.0, "Vzz_axis": "along c"}}}, "ground_state": {"method": "r²SCAN", "program": "our DFT code", "energy_above_hull_meV_per_atom": null, "magnetic_order": "ferrimagnetic"}, "notes_on_the_results": {"notes": ["At Pt, a coarser mesh of k-points changes the gradient by 15%.", "By Löwdin's projections in our DFT code, Pt's d orbitals hold 9.10 electrons, and dxy + dx²−y² − (dxz + dyz)/2 − dz² is +0.02, with z along the axis of Vzz. These counts move charge from anions to cations, so they compare only between sites with like neighbours, and to about 0.03 electron. A positive imbalance makes Vzz more positive, but uneven p orbitals, which aren't counted, often outweigh it.", "The gradient at Pt is what is left of large parts that cancel.", "The gradient at Ni is less sure than the known error says. In our repeats of gradients over 0.3 × 10²¹ V/m² that passed our other checks, our DFT code's and VASP's sizes differed by over a quarter at 17 of 48 sites of Ni, against 4% of the sites of most other elements.", "At Mn1, Mn2, Mn3 and Ni, a coarser mesh of k-points may change the gradient by up to a quarter, or by 0.04 × 10²¹ V/m² where it is small.", "At Ni the asymmetry comes out as 0.00, and 61Ni's coupling and highest NQR line as 0.098 and 0.049 MHz. Only Vzz is given as a value, and it shows only that the gradient is near zero, since in a metal so small a one may be mostly the k-mesh's noise.", "The gradients are those of the magnetic state, whose order, uneven filling of the orbitals or slight distortion can give a site a gradient or an asymmetry that the structure's symmetry forbids. Where it makes a site's atoms differ, the largest is given. Vzz runs from +1.19 to +1.75 at Mn3. An NQR line leaves out the hyperfine field of that order, which would split it.", "Where the asymmetry is near 1, Vzz's sign and axis say little.", "The remaining notes are on the crystal's structure and ground state.", "A non-collinear magnetic order, of which none was calculated, is likely to be lower.", "We don't give the energy above the hull, which is in doubt."]}, "run_times": {"this_property": ["Our DFT code, r²SCAN single point with electric field gradients (8 atoms, 3,388 k-points, spin-polarised): 69 s on 16 vCPUs (Intel Xeon).", "Our DFT code, r²SCAN single point with electric field gradients on a coarser k-mesh as a check (8 atoms, 1,690 k-points, spin-polarised): 3.0 min on 4 vCPUs (Intel Xeon).", "Our DFT code, r²SCAN single point (8 atoms, 784 k-points, spin-polarised): 2.5 min on 4 vCPUs (AMD EPYC).", "Together these used 40 vCPU-minutes."]}}